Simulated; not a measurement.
{"formula": "C4H4N2O10V4Zn", "space_group": "Cmcm", "property": "effective masses", "method": {"name": "r²SCAN+rVV10 without spin–orbit coupling or phonons, as the bare bands' conductivity masses, averaged over each edge's carriers at 300 K", "program": "The DFT code and BoltzTraP2 26.3.1"}, "notes": ["A carrier's mass is the harmonic mean over directions.", "The distance to the next band is the least at one k-point, among the states within 0.1 eV of the edge.", "A density-of-states mass is that of one band with both spins which would hold as many carriers.", "The moments are held in their order, which a real crystal may have lost at 300 K. Another order, even of nearly the same energy, can halve or double a heavy mass.", "Values are capped at 50 mₑ. A heavier mass is only rough, and the interpolation's noise can make it far too light.", "Coordinates of k are in the reciprocal axes of the conventional cell.", "The remaining notes are on the crystal's structure and ground state.", "Without a U, the gap in r²SCAN+rVV10 of a compound with moments on an open d shell can be several times too narrow.", "r²SCAN+rVV10 can choose the wrong magnetic order, or give one to a crystal that really has none."], "caution": "Some of these results are doubtful; see the notes after them.", "structure": {"cell": {"a": 14.222, "b": 6.898, "c": 11.493}, "sites": [["Zn", "4c", 0, 0.1845, 0.25], ["V", "16h", 0.2111, 0.137, 0.1041], ["C", "8f", 0, 0.2152, 0.6501], ["C", "8f", 0, 0.4157, 0.6509], ["O", "8g", 0.2465, 0.6185, 0.25], ["O", "16h", 0.0996, 0.1847, 0.1192], ["O", "16h", 0.225, 0.1301, 0.5694], ["N", "4c", 0, 0.4859, 0.25], ["N", "4c", 0, 0.8829, 0.25], ["H", "8f", 0, 0.1337, 0.5696], ["H", "8f", 0, 0.5021, 0.5729]], "relaxed_in": "r²SCAN+rVV10", "starting_structure": "a measured one from the Crystallography Open Database"}, "values": {"electron_mass_mₑ": 4.5, "electron_masses_by_direction_mₑ": {"along b": 2.4, "along c": 4.0, "along a": "over 50"}, "electron_density_of_states_mass_mₑ": 4.9, "effective_density_of_conduction_states_at_300_K_per_cm3": 2.7e+20, "conduction_bottom_at": "zone-boundary point k = (0.5, 0.5, 0)", "distance_to_the_next_conduction_band_of_its_spin_eV": 0.0, "distance_to_the_conduction_bottom_of_the_other_spin_eV": 0.2, "hole_mass_mₑ": 4.4, "hole_masses_by_direction_mₑ": {"along b": 2.6, "along c": 3.6, "along a": "over 50"}, "hole_density_of_states_mass_mₑ": 6.0, "effective_density_of_valence_states_at_300_K_per_cm3": 3.7e+20, "valence_top_at": "near k = (0, 0, 0.42)", "distance_to_the_next_valence_band_of_its_spin_eV": 0.0, "distance_to_the_valence_top_of_the_other_spin_eV": 2.01}, "ground_state": {"method": "r²SCAN+rVV10", "program": "dft", "energy_above_hull_meV_per_atom": 130, "magnetic_order": "ferromagnetic", "kind_of_order_is_decided_in_this_method": false}, "notes_on_the_results": {"notes": ["Electrons, whose edge lies at the zone-boundary point k = (0.5, 0.5, 0): 2.43 mₑ along b, 4.04 along c and 300 along a, with a harmonic mean of 4.53. Their density-of-states mass, that of one band with both spins which would hold as many carriers as all their valleys do, is 4.89 mₑ. At the edge's own wavevector, the next band of its spin lies 0.02 eV higher. Among the states within 0.1 eV of the edge, that vertical distance falls to zero. The other spin's edge lies about 0.20 eV higher.", "Holes, whose edge lies at a point near k = (0, 0, 0.42): 2.60 mₑ along b, 3.62 along c and 68 along a, with a harmonic mean of 4.44. Their density-of-states mass, that of one band with both spins which would hold as many carriers as all their valleys do, is 6.04 mₑ. At the edge's own wavevector, the next band of its spin lies 0.02 eV lower. Among the states within 0.1 eV of the edge, that vertical distance falls to zero. The other spin's edge lies about 2.01 eV lower.", "HSE06 puts the conduction bottom near k = (1, 0.33, 0), so the electrons' masses may differ from these.", "The gap of these bands, 0.78 eV, is well under HSE06's, 1.61, but HSE06 can overstate the gaps of such compounds, so either may be the nearer.", "The remaining notes are on the crystal's structure and ground state.", "The magnetic order is undecided, since the lowest states are too close to rank with confidence."], "on_the_method": {"known_error": "We have no test on magnets or on bands as narrow as its electrons' and holes', whose masses depend strongly on the functional, and whose real carriers often hop as small polarons."}}, "run_times": {"this_property": ["r²SCAN+rVV10 single point with band energies, 6 runs (50 atoms, 80 k-points, spin-polarised): from 31 s (bands at 2 k-points) to 3.1 min (bands at 320 k-points) on 16 vCPUs (AMD EPYC), summing to 10 min.", "BoltzTraP2, band interpolation and Boltzmann transport (50 atoms, 14 bands, 276 irreducible k-points): 6 s on 4 vCPUs (AMD EPYC).", "Together these used 2.7 vCPU-hours."]}}